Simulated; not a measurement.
{"formula": "SrNb2O6", "space_group": "P6_3/mcm", "property": "infrared spectrum", "method": {"name": "r²SCAN, from the harmonic vibrations at Γ and the Born charges", "program": "dft", "known_error": "In our tests of r²SCAN on 200 measured infrared and Raman lines of 41 crystals, half of the frequencies were within 1.6% and nine in ten within 7%, soft ones worst, but no intensity was compared with a measurement."}, "notes": ["Only a few kinds of bond are examined in naming a mode's motion, so it may also stretch others.", "The lines are at their harmonic, transverse frequencies, and a negative one is imaginary. Stability away from Γ wasn't calculated. Intensities are areas, averaged over directions and for a mole of the formula as it's written. A relative one has the largest as 100, and is null where symmetry forbids the line. Brackets give the direction of the field that is absorbed. Only the main shares of the kinetic energy are given.", "The remaining notes are on the crystal's structure and ground state.", "In a wide-gap oxide of Ti, V, Nb, Ta, Mo or W, the gap in r²SCAN is typically 0 to 15% below the measured edge of absorption, by our tests."], "values": {"infrared_active_lines": 7, "strongest_line_cm-1": null, "as_calculated_for_the_unstable_structure": {"strongest_line_cm-1": 259, "its_intensity_km_per_mol": 6107, "total_intensity_km_per_mol": 11609, "highest_polar_longitudinal_frequency_cm-1": 736, "lines": [{"frequency_cm-1": -103, "symmetry": "B1g", "relative_intensity": null, "raman_active": false, "kinetic_energy": "Nb 100%"}, {"frequency_cm-1": -100, "symmetry": "A2g", "relative_intensity": null, "raman_active": false, "kinetic_energy": "Nb 100%"}, {"frequency_cm-1": 57, "symmetry": "E2u", "relative_intensity": null, "raman_active": false, "kinetic_energy": "Nb 64%, O 36%"}, {"frequency_cm-1": 106, "symmetry": "B1u", "relative_intensity": null, "raman_active": false, "kinetic_energy": "Nb 65%, O 35%"}, {"frequency_cm-1": 107, "symmetry": "E2g", "relative_intensity": null, "raman_active": true, "kinetic_energy": "Sr 99%"}, {"frequency_cm-1": 129, "symmetry": "E1u (⊥ c)", "relative_intensity": 3, "raman_active": false, "kinetic_energy": "Sr 76%"}, {"frequency_cm-1": 133, "symmetry": "A2u (∥ c)", "relative_intensity": 3, "raman_active": false, "kinetic_energy": "Sr 63%, O 30%"}, {"frequency_cm-1": 164, "symmetry": "E1g", "relative_intensity": null, "raman_active": true, "kinetic_energy": "O 100%"}, {"frequency_cm-1": 178, "symmetry": "B2g", "relative_intensity": null, "raman_active": false, "kinetic_energy": "Sr 99%"}, {"frequency_cm-1": 186, "symmetry": "E2g", "relative_intensity": null, "raman_active": true, "kinetic_energy": "O 98%"}, {"frequency_cm-1": 236, "symmetry": "A2u (∥ c)", "relative_intensity": 0, "raman_active": false, "kinetic_energy": "O 75%"}, {"frequency_cm-1": 239, "symmetry": "B2g", "relative_intensity": null, "raman_active": false, "kinetic_energy": "O 99%"}, {"frequency_cm-1": 247, "symmetry": "B1u", "relative_intensity": null, "raman_active": false, "kinetic_energy": "O 91%"}, {"frequency_cm-1": 255, "symmetry": "E2u", "relative_intensity": null, "raman_active": false, "kinetic_energy": "O 69%, Nb 31%"}, {"frequency_cm-1": 259, "symmetry": "E1u (⊥ c)", "relative_intensity": 100, "raman_active": false, "kinetic_energy": "O 69%, Nb 31%", "motion": "stretches Nb–O"}, {"frequency_cm-1": 263, "symmetry": "A1g", "relative_intensity": null, "raman_active": true, "kinetic_energy": "O 100%"}, {"frequency_cm-1": 324, "symmetry": "E1g", "relative_intensity": null, "raman_active": true, "kinetic_energy": "Nb 93%"}, {"frequency_cm-1": 329, "symmetry": "E2g", "relative_intensity": null, "raman_active": true, "kinetic_energy": "Nb 91%"}, {"frequency_cm-1": 397, "symmetry": "E2u", "relative_intensity": null, "raman_active": false, "kinetic_energy": "O 96%", "motion": "stretches Nb–O"}, {"frequency_cm-1": 411, "symmetry": "E1u (⊥ c)", "relative_intensity": 61, "raman_active": false, "kinetic_energy": "O 98%", "motion": "stretches Nb–O"}, {"frequency_cm-1": 455, "symmetry": "B1g", "relative_intensity": null, "raman_active": false, "kinetic_energy": "O 100%", "motion": "stretches Nb–O"}, {"frequency_cm-1": 460, "symmetry": "A2g", "relative_intensity": null, "raman_active": false, "kinetic_energy": "O 100%", "motion": "stretches Nb–O"}, {"frequency_cm-1": 496, "symmetry": "E2u", "relative_intensity": null, "raman_active": false, "kinetic_energy": "O 99%", "motion": "stretches Nb–O"}, {"frequency_cm-1": 500, "symmetry": "E1g", "relative_intensity": null, "raman_active": true, "kinetic_energy": "O 99%", "motion": "stretches Nb–O"}, {"frequency_cm-1": 502, "symmetry": "E2g", "relative_intensity": null, "raman_active": true, "kinetic_energy": "O 99%", "motion": "stretches Nb–O"}, {"frequency_cm-1": 513, "symmetry": "E1u (⊥ c)", "relative_intensity": 3, "raman_active": false, "kinetic_energy": "O 98%", "motion": "stretches Nb–O"}, {"frequency_cm-1": 570, "symmetry": "A2u (∥ c)", "relative_intensity": 20, "raman_active": false, "kinetic_energy": "O 68%, Nb 32%", "motion": "stretches Nb–O"}, {"frequency_cm-1": 625, "symmetry": "E1g", "relative_intensity": null, "raman_active": true, "kinetic_energy": "O 94%", "motion": "stretches Nb–O"}, {"frequency_cm-1": 638, "symmetry": "E2g", "relative_intensity": null, "raman_active": true, "kinetic_energy": "O 93%", "motion": "stretches Nb–O"}, {"frequency_cm-1": 698, "symmetry": "B1u", "relative_intensity": null, "raman_active": false, "kinetic_energy": "O 74%, Nb 26%", "motion": "stretches Nb–O"}, {"frequency_cm-1": 701, "symmetry": "B2g", "relative_intensity": null, "raman_active": false, "kinetic_energy": "O 99%", "motion": "stretches Nb–O"}, {"frequency_cm-1": 703, "symmetry": "A1g", "relative_intensity": null, "raman_active": true, "kinetic_energy": "O 100%", "motion": "stretches Nb–O"}, {"frequency_cm-1": 742, "symmetry": "A1u", "relative_intensity": null, "raman_active": false, "kinetic_energy": "O 100%", "motion": "stretches Nb–O"}, {"frequency_cm-1": 743, "symmetry": "B2u", "relative_intensity": null, "raman_active": false, "kinetic_energy": "O 100%", "motion": "stretches Nb–O"}]}}, "structure": {"cell": {"a": 5.301, "c": 10.715}, "sites": [["Sr", "2a", 0, 0, 0.25], ["Nb", "4d", "1/3", "2/3", 0], ["O", "12k", 0.3802, 0, 0.1023]], "relaxed_in": "r²SCAN", "starting_structure": "a calculated one from the Open Quantum Materials Database"}, "ground_state": {"method": "r²SCAN", "program": "dft", "energy_above_hull_meV_per_atom": 39, "magnetic_order": "none"}, "notes_on_the_results": {"notes": ["By symmetry, the optical modes are 2A1g + 4E1g + 5E2g, seen in Raman spectra alone; 3A2u + 4E1u, seen in infrared spectra alone; and A1u + 2A2g + 2B1g + 3B1u + 3B2g + B2u + 4E2u, seen in neither.", "No line or strength counts as a value, since the structure is unstable.", "The Born charges, as means over directions and each element's atoms, are 2.77 for Sr, 6.09 for Nb and −2.49 for O. A line's dipole needn't follow from the mean Born charges, since their principal values run from 3.21 to 7.52 for Nb and from −4.24 to −0.99 for O.", "An imaginary frequency means that in r²SCAN the crystal would distort along that vibration. Moving the atoms along the vibration at 103i cm⁻¹ would lower the space group to P-3c1.", "The remaining notes are on the crystal's structure and ground state.", "The crystal lies 39 meV per atom above another structure of this formula, a measured one (COD 1530911) in space group P2_1/c."]}, "run_times": {"this_property": ["r²SCAN DFPT Γ-point phonons, permittivity and Born charges with their ground state (18 atoms, 75 k-points, further k-points of its own for the field's response): 48 s on 16 vCPUs (Intel Xeon)."]}}